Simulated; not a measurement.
{"formula": "WO3", "space_group": "Pbcn", "property": "point defect", "of": {"defect": "Nd on W's site"}, "method": {"name": "r²SCAN supercell at one k-point, searched from several starting structures in PBEsol, relaxed in VASP, given its energies by single points in our DFT code, corrected for its size, and set against HSE06's band edges, with the 4f electrons of Nd held in the core, as many as Nd³⁺ has", "program": "VASP 6.6.1 for the supercells' structures, with our DFT code for their energies, our DFT code for the band edges and the permittivity, and pydefect 0.10.1 for the correction", "known_error": "This sort of defect wasn't checked systematically, but donors' levels deeper than 0.1 eV were 0.4 eV from measured ones on average, and anion vacancies' 0.6 eV; any level at which the 4f shell of Nd gains or loses an electron is missing, and so is any charge that needs one; formation energies were 0.5 eV off for Schottky and Frenkel pairs, nearly all in halides, and a like calculation of neutral oxygen vacancies was 0.8 eV off. All those tests but the oxygen vacancies' had VASP's energies for the supercells, and not our DFT code's. The cells weren't relaxed again in our DFT code, which would usually change the energies only slightly. A capture's relaxation and emission peak are more sensitive to that."}, "notes": ["Charges from −1 to −3 were calculated, in a supercell of 64 atoms whose images lie 10.5 Å apart. There, at one mean-value k-point, away from Γ, VASP relaxed seven defect structures with PBEsol, and then, with r²SCAN, the best at each charge that the defect held. A relaxation stops, often at its first step in the second functional, once it is predicted to gain under 4 meV more in the first or 8 meV in the second, and that gain is counted. One that runs out of steps may have up to 50 meV left. The size correction (after Kumagai and Oba) uses a static permittivity of 11 to over 200 by axis.", "The 4f electrons of Nd are held in the core, so any band edge, level or trapping that they would bring is left out.", "O₂ is taken as no richer than at 1000 K and 1 bar, and all else is at 0 K.", "This Nd has no valence electron left to give once the defect's charge is −3, so at −1 the further holes are on the host's atoms, some of which may have formed a new bond. Only the nearest neighbours are listed, so longer bonds may be left out. In such a compound of W, HSE06's gap may be too wide as well as too narrow, and the levels' depths err with it. The edges' error also passes into the formation energies of charged states, and of those with a shallow or localised carrier.", "The remaining notes are on the crystal's structure and ground state.", "A measured crystal that otherwise matches it is reported with a distortion to a lower symmetry, which the calculated one lacks.", "The gap in r²SCAN is typically 20 to 30% too narrow, by our tests."], "caution": "Some of these results are doubtful; see the notes after them.", "structure": {"cell": {"a": 7.338, "b": 7.769, "c": 7.58}, "sites": [["W", "8d", 0.2482, 0.2181, 0.0279], ["O", "8d", 0.0004, 0.2206, 0.9655], ["O", "8d", 0.2144, 0.2424, 0.2594], ["O", "8d", 0.2181, 0.4948, 0.0122]], "relaxed_in": "r²SCAN", "starting_structure": "a calculated one from the Materials Project"}, "values": {"host_band_gap_eV": 2.88, "stable_charges": [-1, -3], "further_charges_may_be_stable": true, "transition_levels": [{"charges": "-1/-3", "above_valence_band_eV": null, "below_conduction_band_eV": null}], "formation_energy_with_fermi_level_at_valence_band_top_eV": {"-1": 7.51, "-2": 9.22, "-3": 10.46}, "formation_energy_with_fermi_level_in_mid_gap_eV": 6.07, "growth_for_these_energies": {"favours_the_defect": "most", "chemical_potentials_from_elements_at_0_K_eV": {"Nd": -8.63, "W": -5.95}, "in_equilibrium_with": ["O₂ gas at 1000 K and 1 bar", "solid Nd₂W₃O₁₂ from the Materials Project"]}}, "ground_state": {"method": "r²SCAN", "program": "our DFT code", "energy_above_hull_meV_per_atom": 0, "magnetic_order": "none"}, "notes_on_the_results": {"notes": ["Aligned by the mean electrostatic potential, HSE06's valence-band top lies 0.68 eV below r²SCAN's, and its conduction-band bottom 0.30 eV above r²SCAN's, whose gap is 1.90 eV with the supercell's settings. These values leave out spin–orbit coupling, which narrows the ground state's gap by 0.07 eV. Unless it is said below, a deep level stays put while those edges move, so its depth changes by that edge's shift.", "The formation energies and levels are from single points in our DFT code with r²SCAN, at the same k-point, on the structures that VASP relaxed: the perfect cell's and the defect's at charges of −1, −2 and −3, and also as the trapped hole distorts it. The elements' energies are our DFT code's too, as the chemical potentials are. The structures, the spins, the orbitals that decide which states count, the band masses and the relaxation that follows a capture are VASP's. So are r²SCAN's own gap and band edges above. Our DFT code holds the 4f electrons of Nd in the core too, with an f projector that was set by agreement with VASP.", "It isn't known whether the defect can turn positive.", "At a charge of −3, it has 6 O at 2.23 to 2.39 Å, where W had 6 O at 1.76 to 2.16 Å. At a charge of −1, it has 6 O at 2.23 to 2.36 Å, where W had 6 O at 1.76 to 2.16 Å, and one O atom has moved 1.0 Å away from the defect's site.", "These further numbers aren't settled. With a calculated band mass of 2.4 free-electron masses, a hydrogen-like model would bind the hole at a charge of 0 by roughly 0.024 eV.", "No charge more positive than −1 was calculated. The defect may rearrange again to take more carriers, so which of those are stable isn't known.", "These numbers aren't settled, and are only for information. With the Fermi level at the valence-band top, the formation energy came out at 7.48 eV or less at a charge of 0. A bound isn't a run's energy, but that of the next charge with a weakly bound carrier added.", "At one or more charges, the potentials at the distant atoms, on which the correction for the supercell's size is aligned, disagree among themselves. So that correction is unusually uncertain there, and the values that it's likeliest to spoil aren't given."]}, "run_times": {"this_property": ["Our DFT code, HSE06 single point (32 atoms, 3×3×3 k-mesh): 70 s on 16 vCPUs (AMD EPYC).", "Our DFT code, r²SCAN single point with band energies (32 atoms, 54 k-points, bands at 4 k-points): 9 s on 16 vCPUs (AMD EPYC).", "Our DFT code, r²SCAN single point with band energies (32 atoms, 54 k-points, bands at 12 k-points): 1.7 min on 4 vCPUs (Intel Xeon).", "Our DFT code, r²SCAN DFPT Γ-point phonons, permittivity and Born charges with their ground state (32 atoms, 36 k-points, further k-points of its own for the field's response): 3.5 min on 16 vCPUs (AMD EPYC).", "Our DFT code, r²SCAN DFPT Γ-point phonons with their ground state (32 atoms, 128 k-points): 3.9 min on 16 vCPUs (AMD EPYC).", "pydefect, finite-size charge corrections, 22 runs: 2 to 8 s each on 4 vCPUs, summing to 84 s.", "Our DFT code, r²SCAN single point, 4 runs (64 atoms, 1 k-point, charged cell): from 22 s to 38 s (spin-polarised) on 16 vCPUs (Intel Xeon), summing to 1.9 min.", "Our DFT code, r²SCAN single point (64 atoms, 1 k-point): 28 s on 4 vCPUs (Intel Xeon).", "Its runs, timed or not, include those on the perfect crystal, and any on an element, but not those behind its hull of competing phases."]}}